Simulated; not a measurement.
{"reaction": "Ca(NH2)2 → Ca(NH2) + NH2", "what": "Loss of NH2 from diamidocalcium as a radical, in the gas", "ligands": {"NH2": "amido"}, "about": "Each species is calculated as one uncharged molecule in vacuum, in its lowest form found, whatever its form in a real solid, liquid or vapour. Molecules are chosen to fill series, and some have never been made.", "series": ["Loss of NH2 from M(NH2)2 as a radical, in the gas", "Loss of X from CaX2 as a radical, in the gas"], "method": {"program": "The DFT code, in Gaussian basis sets, with all electrons and scalar relativity (X2C).", "structures": "Shapes, conformers and spins were searched with the learned potential OrbMol-v2. The lowest few of each spin were then relaxed in PBE0-D3(BJ), which also gave the harmonic vibrations. That used x2c-TZVPPall on C and H, and the energies' basis on other atoms.", "energies": "Single points on those structures, each with a search for lower electronic states, in x2c-TZVPPall (quadruple zeta from K on) with added diffuse functions, and with no counterpoise correction. Open shells are unrestricted, and so is a singlet where that lowers it. Each species has the spin that is lowest in ωB97M-V, which is the main method. ωB97M(2) is a double hybrid.", "CCSD(T)": "On restricted Hartree–Fock orbitals, in x2c-TZVPPall, plus MP2's change on going to x2c-QZVPPall with added diffuse functions. Hf to Hg instead have cc-pwCVTZ-PP and cc-pwCVQZ-PP, with core potentials. The valence is correlated, with any shells just under it, and the rest is frozen. It isn't extrapolated to a complete basis.", "thermal_terms": "An ideal gas at 1 bar, of rigid rotors with PBE0-D3(BJ)'s unscaled harmonic vibrations. The entropy of modes under about 100 cm⁻¹ is damped by Grimme's formula. Only one conformer counts, so entropies and free energies of floppy molecules are rough. All the methods share these terms, and the spin–orbit shift.", "charges_and_bond_orders": "Intrinsic charges and spin populations come from the DFT code's own form of intrinsic atomic orbitals, and bond orders are Wiberg–Mayer indices in similar orbitals.", "spin_orbit_coupling": "Only degenerate radicals' first-order lowering is counted, from their PBE0 orbitals, or for a free atom from the DFT code's built-in PBE atom."}, "check_against_measurements": "This reaction counts as unchecked, as the check had too few cases like it. On 36 measured main-group bond enthalpies (nearly all to H, halogens or alkyls, and none of them to Ga or In), ωB97M-V is off by a mean of 10 kJ/mol (3.1%), and passes the marks that were set beforehand.", "check_of_the_search": "Of 139 random reactions that were searched again, with 2.5 times the effort and other random starts, 0 of 263 species and 2 of 32 saddles came out over 4 kJ/mol lower. The largest fall in a barrier was 41 kJ/mol (13%). The reaction enthalpies moved by a mean of 0.1 kJ/mol (0.04%). That leaves out 1 whose repeat hadn't ended.", "products_less_reactants": {"enthalpy_at_298_K_kJ_per_mol": {"ωB97M-V": 329.1, "PBE0-D3(BJ)": 305.5, "r²SCAN-D4": 307.5, "ωB97M(2)": 311.9, "CCSD(T)": 318.9}, "agreement": "The 5 values agree on its sign. They span 24 kJ/mol, or 7% of ωB97M-V's.", "its_parts_kJ_per_mol": {"ωB97M-V electronic energy": 338.3, "spin–orbit shift": 0.0, "PBE0-D3(BJ) zero-point energy": -11.1, "heating to 298 K": 1.9}, "PBE0-D3(BJ)_entropy_at_298_K_J_per_mol_K": 129, "ωB97M-V_Gibbs_energy_at_1_bar_kJ_per_mol": {"298 K": 291, "500 K": 263, "700 K": 237}, "D3(BJ)_dispersion's_part_of_PBE0's_value_kJ_per_mol": 1.5}, "the_broken_bond_in_PBE0-D3(BJ)": {"ligand": "NH2", "distances_Å": {"Ca–N": 2.156}, "bond_order": 0.44, "relaxed_force_constant_N_per_m": 178, "ligand's_intrinsic_charge_e": -0.92, "ligand's_Bader_charge_e": -0.79, "electronic_energy_to_part_the_unrelaxed_fragments_kJ_per_mol": 316, "their_relaxation_afterwards_kJ_per_mol": {"the rest": -2, "the ligand": -1}}, "ceilings_on_the_rate": {"method": "A rough ceiling, as no path was searched: the equilibrium constant, times the rate at which the two products would rejoin if every collision of hard spheres 5 Å across did so, and at most kT/h. A barrier to rejoining, a change of spin or the need to line up makes the real rate lower, perhaps by powers of ten. It's the forward rate alone, in the high-pressure limit, so a small molecule at a reactor's pressure can be far slower, and a surface far faster. The rates aren't checked against measurements, and an error of 10 kJ/mol changes one 8-fold at 300 °C. The methods share their entropies, whose error can be tenfold too, and isn't in the spread.", "200 °C": {"log10_of_the_rate_per_s": {"ωB97M-V": -19.4, "PBE0-D3(BJ)": -16.8, "r²SCAN-D4": -17.1, "ωB97M(2)": -17.5, "CCSD(T)": -18.3}, "spread_across_methods_in_powers_of_ten": 2.6, "in_ωB97M-V": {"set_by": "the products' parting", "ΔH_kJ_per_mol": 327, "log10_of_the_prefactor_of_exp(−ΔH/RT)_per_s": 16.7}}, "300 °C": {"log10_of_the_rate_per_s": {"ωB97M-V": -13.1, "PBE0-D3(BJ)": -11.0, "r²SCAN-D4": -11.2, "ωB97M(2)": -11.6, "CCSD(T)": -12.2}, "spread_across_methods_in_powers_of_ten": 2.2, "in_ωB97M-V": {"set_by": "the products' parting", "ΔH_kJ_per_mol": 326, "log10_of_the_prefactor_of_exp(−ΔH/RT)_per_s": 16.6}}, "400 °C": {"log10_of_the_rate_per_s": {"ωB97M-V": -8.7, "PBE0-D3(BJ)": -6.9, "r²SCAN-D4": -7.0, "ωB97M(2)": -7.4, "CCSD(T)": -7.9}, "spread_across_methods_in_powers_of_ten": 1.8, "in_ωB97M-V": {"set_by": "the products' parting", "ΔH_kJ_per_mol": 324, "log10_of_the_prefactor_of_exp(−ΔH/RT)_per_s": 16.5}}}, "species": [{"species": "Ca(NH2)2", "name": "diamidocalcium", "formula": "H4CaN2", "spin": "singlet", "starts_relaxed": {"by the learned potential": 32, "by DFT, until clearly higher": 3}, "in_PBE0-D3(BJ)": {"bonds_to_the_centre": [{"ligand": "NH2", "count": 2, "distances_Å": {"Ca–N": 2.156}, "bond_order": 0.44, "relaxed_force_constant_N_per_m": 178, "ligand's_intrinsic_charge_e": -0.92}], "angles_degrees": {"N–Ca–N": [136]}, "centre's_charge_e": {"intrinsic": 1.84, "Bader": 1.59}, "dipole_moment_D": 3.89, "highest_filled_level_eV": -5.48, "orbital_gap_eV": 4.13, "zero_point_energy_kJ_per_mol": 121.2, "entropy_at_298_K_J_per_mol_K": 319, "strongest_harmonic_infrared_bands_[cm⁻¹,km/mol]": [[350, 69], [456, 257], [508, 43], [550, 300], [1552, 45]], "atoms_Å": "Ca 0.000 0.000 0.000; N -0.175 0.141 -2.144; H 0.549 0.184 -2.852; H -1.040 0.179 -2.673; N -1.355 -0.104 1.674; H -2.368 -0.097 1.625; H -1.155 -0.169 2.666"}}, {"species": "Ca(NH2)", "name": "amidocalcium", "formula": "H2CaN", "spin": "doublet", "⟨S²⟩_in_ωB97M-V": 0.75, "starts_relaxed": {"by the learned potential": 16, "by DFT, until clearly higher": 3}, "in_PBE0-D3(BJ)": {"bonds_to_the_centre": [{"ligand": "NH2", "count": 1, "distances_Å": {"Ca–N": 2.104}, "bond_order": 0.46, "relaxed_force_constant_N_per_m": 212, "ligand's_intrinsic_charge_e": -0.96}], "centre's_charge_e": {"intrinsic": 0.96, "Bader": 0.78}, "centre's_intrinsic_spin_population": 0.95, "dipole_moment_D": 1.1, "highest_filled_level_eV": -3.91, "orbital_gap_eV": 2.2, "zero_point_energy_kJ_per_mol": 59.8, "entropy_at_298_K_J_per_mol_K": 253, "strongest_harmonic_infrared_bands_[cm⁻¹,km/mol]": [[442, 88], [562, 78], [1545, 56], [3517, 1], [3598, 4]], "atoms_Å": "Ca 0.000 0.000 0.000; N 0.995 0.263 1.835; H 0.952 1.066 2.452; H 1.626 -0.386 2.294"}}, {"species": "NH2", "name": "aminyl radical", "formula": "H2N", "smiles": "[NH2]", "spin": "doublet", "⟨S²⟩_in_ωB97M-V": 0.753}], "run_times": ["search over shapes, conformers and spins, with the learned potential OrbMol-v2, 3 runs (3 to 7 atoms): 13 to 22 s each on 4 vCPUs (AMD EPYC, Intel Xeon).", "PBE0-D3(BJ) relaxations and vibrations, in the DFT code, 3 runs (3 to 7 atoms): 11 to 78 s each on 4 vCPUs (AMD EPYC).", "single points in four functionals, with PBE0's charges and bond orders, in the DFT code, 3 runs (3 to 7 atoms): 13 to 55 s each on 4 vCPUs (AMD EPYC).", "CCSD(T) in a triple-zeta basis, and MP2 in a quadruple-zeta one, in the DFT code (7 atoms): 11 s on 8 vCPUs (AMD EPYC).", "CCSD(T) in a triple-zeta basis, and MP2 in a quadruple-zeta one, in the DFT code, 2 runs (3 to 4 atoms): 6 to 23 s each on 4 vCPUs (AMD EPYC).", "PBE0-D3(BJ) single points of the two unrelaxed fragments, in the DFT code (4 atoms): 10 s on 4 vCPUs (AMD EPYC)."]}